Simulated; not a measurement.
{"formula": "RbSr(CO3)F", "space_group": "P-6m2", "property": "quasiparticle band gap", "method": {"name": "G₀W₀ from r²SCAN, without phonons or spin–orbit coupling, but for the values that name the coupling", "program": "dft", "known_error": "In our tests on 11 crystals to which it gave over 7 eV, G₀W₀ from r²SCAN missed the measured band gap by 0.45 eV on average and by up to 0.9, and was too wide in all five oxides and too narrow in three of four fluorides."}, "notes": ["For the gap with spin–orbit coupling, each band edge is moved as the coupling moves it in r²SCAN.", "Excitons absorb light below this gap: by some tens of meV in a covalent semiconductor, by up to several tenths of an eV in an oxide, and by 1 to 4 eV where molecular ions or separate groups, such as NO₂⁻ or VO₄³⁻, hold them.", "The DFT code gives the quasiparticle levels, and our own scripts extrapolate them in plane waves and k-points and interpolate them onto a denser mesh of k-points."], "caution": "Some of these results are doubtful; see the notes after them.", "values": {"band_gap_eV": 7.59, "gap_type": "direct, or nearly so", "valence_top_at": "Γ", "conduction_bottom_at": "Γ", "least_direct_gap_eV": 7.59, "numerical_error_eV": 0.13, "quasiparticle_weight_at_valence_top": 0.81, "quasiparticle_weight_at_conduction_bottom": 0.89, "gap_between_the_same_states_in_r²SCAN_eV": 4.77, "gap_between_the_same_states_with_bare_exchange_eV": 14.1, "band_gap_with_spin_orbit_eV": 7.59, "least_direct_gap_with_spin_orbit_eV": 7.59}, "structure": {"cell": {"a": 5.291, "c": 4.794}, "sites": [["Rb", "1a", 0, 0, 0], ["Sr", "1d", "1/3", "2/3", 0.5], ["C", "1f", "2/3", "1/3", 0.5], ["O", "3k", 0.8073, 0.1927, 0.5], ["F", "1c", "1/3", "2/3", 0]], "relaxed_in": "r²SCAN", "starting_structure": "a measured one from the Crystallography Open Database"}, "ground_state": {"method": "r²SCAN", "program": "dft", "energy_above_hull_meV_per_atom": 0, "band_gap_eV": 4.77, "magnetic_order": "none"}, "notes_on_the_results": {"notes": ["Other k-points, in another valley or along a flat band, lie so near an edge in energy that whether the gap is direct is too close to tell. Taken at face value, the valence band is about as high at A as at Γ.", "On 96 k-points, with the screening and the empty bands cut off at 100 eV, G₀W₀'s gap is an unconverged 6.73 eV. Extrapolating the mesh, from 36 and 96 points, changes that by −0.01 eV. Extrapolating the basis, by runs with harder PAW files and cutoffs of up to 260 eV on a coarser mesh, and by a remainder that is fitted to higher cutoffs in small cells, changes it by +0.86 eV. The numerical error is about ±0.13 eV, mostly from the basis.", "Leaving out phonons usually makes so wide a gap wider than the real one, but G₀W₀ itself can fall short here, and the two errors then partly cancel: against measured gaps with the phonons' narrowing removed, G₀W₀ from r²SCAN was 0.3 eV too narrow in MgO and 0.9 in LiF.", "Spin–orbit coupling changes r²SCAN's gap by under 0.02 eV."]}, "run_times": {"this_property": ["G₀W₀@r²SCAN quasiparticle energies with their ground state, 6 runs (7 atoms): from 10 s (2×2×2 k-mesh, 288 bands, 100 eV screening cutoff) to 46 s (96 k-points, 288 bands, 100 eV screening cutoff) on 4 vCPUs (Intel Xeon), summing to 2.5 min.", "r²SCAN single point with band energies, 2 runs (7 atoms, 5×5×5 k-mesh): 3 s (bands at 1 k-point) and 9 s (bands at 17 k-points) on 4 vCPUs.", "r²SCAN+SOC single point with band energies (7 atoms, 5×5×5 k-mesh, with a search for the band edges over many further k-points): 7 s on 16 vCPUs (AMD EPYC).", "Together these used 13 vCPU-minutes."]}}